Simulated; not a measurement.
{"formula": "SrB2O4", "space_group": "Pbcn", "property": "Seebeck coefficient against doping and temperature", "of": {"carriers": "electrons"}, "method": {"name": "Boltzmann equation at a constant relaxation time, on HSE06's bands with spin–orbit coupling, as our own script fitted them to its levels and r²SCAN's", "program": "The DFT code and BoltzTraP2 26.3.1"}, "notes": ["BoltzTraP2 interpolated the bands from 122 k-points that symmetry leaves distinct, and misses further points near the edges by about 2 meV.", "Each mass is that of one parabolic band with as many electrons and the same conductivity or Seebeck coefficient.", "The values without an axis are for grains of all orientations side by side.", "While one sign of carrier conducts, the coefficient depends on how the relaxation time changes with energy, and not on its length. The second set of values has scattering in proportion to the density of states, which in doped crystals missed measurements by more, nearly always falling short, and sometimes had the wrong sign.", "The highest power factor is sought among the dopings of 10¹⁷ to 10²¹ per cm³ that give the coefficient the carriers' own sign, and leave the Fermi level within 0.5 eV of the gap.", "Doping only moves the Fermi level in the static crystal's bands, which is crude at 10²¹ per cm³. Phonon drag and polarons are left out, and whether the crystal can be so doped or so heated isn't calculated.", "The remaining notes are on the crystal's structure and ground state.", "A real form can lie above another if it is made at high pressure or temperature. DFT can also misrank two forms, as r²SCAN puts rutile above anatase, and hcp Co above bcc.", "The gap in r²SCAN is typically 20 to 30% too narrow, by our tests."], "caution": "Some of these results are doubtful; see the notes after them.", "structure": {"cell": {"a": 12.033, "b": 4.343, "c": 6.583}, "sites": [["Sr", "4c", 0, 0.2382, 0.25], ["B", "8d", 0.1943, 0.3305, 0.6262], ["O", "8d", 0.091, 0.2364, 0.5944], ["O", "8d", 0.2112, 0.3503, 0.1471]], "relaxed_in": "r²SCAN", "starting_structure": "a measured one from the Crystallography Open Database"}, "values": {"net_doping_per_cm3": [1e+18, 1e+19, 1e+20, 1e+21], "seebeck_coefficient_microvolt_per_K": {"300 K": [-412, -220, -75, null], "600 K": [-503, -307, -131, null], "900 K": [-555, -358, -171, null]}, "seebeck_coefficient_with_scattering_by_density_of_states_microvolt_per_K": {"300 K": [-362, -177, -51, null], "600 K": [-455, -261, -97, null], "900 K": [-507, -310, -130, null]}, "seebeck_coefficient_by_axis_microvolt_per_K": {"a": {"300 K": [-410, -218, -76, null], "600 K": [-503, -307, -133, null], "900 K": [-552, -355, -166, null]}, "b": {"300 K": [-411, -220, -74, null], "600 K": [-502, -306, -129, null], "900 K": [-554, -357, -171, null]}, "c": {"300 K": [-413, -221, -75, null], "600 K": [-504, -308, -131, null], "900 K": [-557, -360, -174, null]}}, "conductivity_over_relaxation_time_1e18_per_ohm_m_s": {"300 K": [0.054, 0.54, 5.2, null], "600 K": [0.053, 0.53, 5.2, null], "900 K": [0.052, 0.52, 5.1, null]}, "conductivity_over_relaxation_time_by_axis_1e18_per_ohm_m_s": {"a": {"300 K": [0.043, 0.42, 4.0, null], "600 K": [0.041, 0.41, 4.1, null], "900 K": [0.04, 0.4, 4.0, null]}, "b": {"300 K": [0.047, 0.47, 4.6, null], "600 K": [0.046, 0.46, 4.5, null], "900 K": [0.045, 0.45, 4.4, null]}, "c": {"300 K": [0.072, 0.72, 7.1, null], "600 K": [0.072, 0.72, 7.1, null], "900 K": [0.071, 0.71, 7.0, null]}}, "fermi_level_above_the_conduction_band_bottom_eV": {"300 K": [-0.06, 0.01, 0.14, null], "600 K": [-0.17, -0.05, 0.13, null], "900 K": [-0.31, -0.12, 0.1, null]}, "conductivity_mass_in_electron_masses": {"300 K": [0.52, 0.52, 0.54, null], "600 K": [0.53, 0.53, 0.54, null], "900 K": [0.54, 0.54, 0.55, null]}, "seebeck_mass_in_electron_masses": {"300 K": [0.53, 0.53, 0.56, null], "600 K": [0.54, 0.54, 0.54, null], "900 K": [0.54, 0.54, 0.53, null]}, "highest_power_factor_over_relaxation_time_1e10_W_per_m_K2_s": {"300 K": 3.1, "600 K": 9.0, "900 K": 15}, "doping_at_that_power_factor_per_cm3": {"300 K": 4e+19, "600 K": 1e+20, "900 K": 1e+20}, "seebeck_coefficient_at_that_power_factor_microvolt_per_K": {"300 K": -129, "600 K": -134, "900 K": -146}, "gap_of_these_bands_eV": 6.83}, "ground_state": {"method": "r²SCAN", "program": "dft", "energy_above_hull_meV_per_atom": 7, "magnetic_order": "none"}, "notes_on_the_results": {"notes": ["The bands are r²SCAN's, corrected by a fit to HSE06's own levels at 50 k-points. Near the edges the fit misses a point that is left out of it by about 8 meV, on average.", "The bands have a gap of 6.83 eV, against a gap of 5.64 eV in r²SCAN with spin–orbit coupling.", "Within 0.3 eV of their bottom, the conduction bands have minima at Γ (one valley). Near the valence band's top the fit misses one of HSE06's own levels by 40 meV.", "A null Seebeck coefficient at one doping is where the Fermi level would lie over 0.5 eV beyond the gap, which wasn't calculated.", "The remaining notes are on the crystal's structure and ground state.", "The crystal lies 7 meV per atom above another structure of this formula, one built by analogy with a form of SrB₂S₄, in space group P2_1/c."], "on_the_method": {"known_error": "In our only tests with gaps over 1 eV in r²SCAN, on three oxides and TiCoSb, whose gaps reach 2.2 eV, it fell short of all 14 measured coefficients, typically by a third."}}, "run_times": {"this_property": ["r²SCAN+SOC single point with band energies, 5 runs (28 atoms, 24 k-points): from 22 s (bands at 8 k-points) to 46 s (bands at 50 k-points) on 16 vCPUs (AMD EPYC), summing to 3.0 min.", "Gaussian-process model of a hybrid's correction to the bands, 4 runs: 1 to 2 s each on 4 vCPUs (Intel Xeon), summing to 6 s.", "HSE06+SOC single point with band energies, 6 runs (28 atoms, 18 k-points, light settings): from 98 s (bands at 6 k-points) to 2.2 min (bands at 9 k-points) on 32 vCPUs (AMD EPYC), summing to 11 min.", "BoltzTraP2, band interpolation and Boltzmann transport (28 atoms, 19 bands, 122 irreducible k-points): 5 s on 4 vCPUs (Intel Xeon).", "BoltzTraP2, band interpolation and search for valleys (28 atoms, 19 bands, 122 irreducible k-points): 3 s on 4 vCPUs (Intel Xeon).", "Together these used 6.7 vCPU-hours."]}}